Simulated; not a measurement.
{"step": "MoCl3* → MoCl2* + Cl*", "face": "Mo₃Si(110)", "about": "Part of a network of reactions for the thermal atomic layer deposition of Mo3Si on itself. The slab was cut from the crystal at rev-vdW-DF2's lattice (a = 4.891 Å), and is 6.7 Å thick, with its lowest 44% of atoms held and Si outermost. In rev-vdW-DF2 it had the lowest surface energy of 15 endings of 5 low-index faces that aren't polar, each in its smallest cell, at chemical potentials midway between those of the film's equilibria with its two neighbouring solids. In rev-vdW-DF2's tests of this slab with Cl, CO and an adatom, a finer k-mesh than the energies' moved an energy of adsorption by up to 0.008 eV (0.5%), a wider cell (where the site was the same) by 0.005 eV (0.3%), and more held layers by 0.05 eV (3.1%), where the percentages are of those energies' mean size.", "method": "Plane-wave PAW DFT in our DFT code. rev-vdW-DF2 made the structures and vibrations, from starts that learned potentials proposed, and r²SCAN+rVV10, optB88-vdW and RPBE are single points on those structures. optB88-vdW is close kin to rev-vdW-DF2, so their agreement shows little, and RPBE has no dispersion, so it binds large fragments too weakly. A star marks what is adsorbed. Each fragment is alone in its cell on a clean face, where a film that grows is crowded and rough. Energies are electronic, with no zero-point energy unless they say so. The slab is Mo48Si24, with its lowest 32 atoms held, in a cell of 1.35 nm² by 22.5 Å, with a dipole correction. Its k-mesh is 2×2 shifted for structures and 3×3 shifted for energies, which are extrapolated from a Gaussian smearing of 0.2 eV. Each energy had a search for lower electronic states. rev-vdW-DF2's also tested for a magnet, and the other methods have spin only where it found one. Wavenumbers are with the slab held still, so by the reduced mass the stretch of a bond to one of its atoms is too low, by up to about half where that atom is much the lighter. Reactants and products are each at their lowest found, and apart, from runs that aren't among those timed here. Atoms count as bonded within 1.22 times the sum of their covalent radii plus 0.1 Å, and hollows of different stacking aren't told apart.", "search": "The learned potential PET-MAD began 18 scans and 40 guesses with the bonds half made, and refined the lowest, which it also tried at 24 other places. Another learned potential climbed from 32 copies of the lowest tops. DFT tried 2 of the lowest paths, and a lower one may exist. Moves between sites and conformers are taken to be faster than the step. One calculator jumped between all these structures, which is the likely cause of any warning on its trajectory's energy.", "known_errors": ["Against 15 barriers of small molecules on Ru, Rh, Ir and NiAl, derived from measurements (three are those of functionals that match molecular beams, one of them RPBE), the mean absolute error was 0.41 eV (46% of the mean size) in rev-vdW-DF2, 0.50 (55%) in r²SCAN+rVV10, 0.35 (39%) in optB88-vdW and 0.16 (18%) in RPBE. On average rev-vdW-DF2 put the 7 from the gas 0.56 eV (77%) too low, the 5 splittings on the surface 0.29 eV (31%) too low and the 3 recombinations 0.28 eV (22%) too high. In rev-vdW-DF2, 29 differences between them of over 0.2 eV (0.87 on average) were 58% off, and 86% had the right sign. So rev-vdW-DF2 missed our pass mark (0.2 eV and 25%, with differences under 50% off and 85% right in sign). RPBE met it. Trends between faces are barely tested. No measured case had a halogen, a precursor or a large ligand, or was on Mo or a silicide.", "In all 26 whole reactions that were checked against tabulated enthalpies (of metal halides, carbonyls and RuO₄), all four methods put the way from the gaseous precursor to the film too far uphill, by a mean 1.6 to 1.9 eV a molecule (47% to 57% of the mean size). Their spread doesn't show this error, and how it's shared among the steps is unknown.", "A random 162 steps were searched again on PET-MAD alone, about three times as hard and from another seed. In rev-vdW-DF2 its top was over 0.1 eV lower (about 14% of a typical barrier) in 24, and that much higher in 11. Only 10 of the lower ones were converged saddles that lead to the products, and those were at most 0.5 eV lower.", "As a test of the program alone, VASP made r²SCAN+rVV10 single points on the same structures for 1099 steps of smaller fragments without spin. Its barriers differed from our DFT code's by a mean 0.004 eV (0.6% of their mean size), and by at most 0.03."], "outcome": "In DFT a rough band between a minimum of the reactants and one of the products showed no saddle above both, so the top is the highest minimum on it.", "top_above_the_reactants_eV": {"rev-vdW-DF2": 0.2, "r²SCAN+rVV10": 0.22, "optB88-vdW": 0.2, "RPBE": 0.2, "range": "0.02 eV, 10% of their mean size (0.02 eV without RPBE)"}, "reaction_energy_eV": {"rev-vdW-DF2": 0.0, "r²SCAN+rVV10": -0.02, "optB88-vdW": 0.01, "RPBE": -0.05, "range": "0.06 eV, of values near zero (0.03 eV without RPBE)", "signs": "too near zero to tell"}, "rates": {"about": "By transition-state theory, at kT/h over the highest in free energy of the top and the two sides, with no tunnelling, diffusion or count of equivalent paths. Where two fragments meet, a constant is per site, and is to be multiplied by both coverages. The adsorbate's atoms vibrate harmonically on a rigid slab, with imaginary modes and those under 50 cm⁻¹ raised to that, which understates the entropy of what is loosely bound.", "°C": [200, 300, 400], "forward": {"rev-vdW-DF2_zero_point_change_to_the_top_eV": -0.01, "rev-vdW-DF2_prefactor_over_the_top_at_300_°C_per_s": "2.3e+13", "log10_rate_constant_per_s": {"rev-vdW-DF2": [11.2, 11.7, 12.0], "r²SCAN+rVV10": [11.0, 11.5, 11.9], "optB88-vdW": [11.2, 11.7, 12.0], "RPBE": [11.2, 11.6, 12.0], "range": [0.2, 0.2, 0.1], "range_without_RPBE": [0.2, 0.2, 0.1]}}, "backward": {"rev-vdW-DF2_zero_point_change_to_the_top_eV": 0.0, "rev-vdW-DF2_prefactor_over_the_top_at_300_°C_per_s": "1.8e+13", "log10_rate_constant_per_s": {"rev-vdW-DF2": [11.1, 11.5, 11.8], "r²SCAN+rVV10": [10.7, 11.2, 11.6], "optB88-vdW": [11.2, 11.6, 11.9], "RPBE": [10.5, 11.1, 11.5], "range": [0.7, 0.5, 0.4], "range_without_RPBE": [0.5, 0.4, 0.3]}}}, "in_rev-vdW-DF2": {"apart": {"MoCl3*": "Mo to 4 Mo and 2 Si; Cl to 1 Mo (×2); Cl to 1 Si", "MoCl2*": "Mo to 4 Mo and 2 Si; Cl to 1 Mo (×2)", "Cl*": "Cl to 1 Mo and 1 Si"}, "along_the_path": {"before": {"eV_against_the_top_on_the_structures_mesh": -0.17, "parting_Mo1–Cl3_Å": 2.5, "bonded": "Mo to 4 Mo and 2 Si; Cl to 1 Mo (×2); Cl to 1 Si"}, "top": {"eV_against_the_top_on_the_structures_mesh": 0.0, "parting_Mo1–Cl3_Å": 3.56, "bonded": "Mo to 5 Mo and 2 Si; Cl to 1 Mo (×2); Cl to 1 Mo and 1 Si"}, "after": {"eV_against_the_top_on_the_structures_mesh": 0.0, "parting_Mo1–Cl3_Å": 3.56, "bonded": "Mo to 5 Mo and 2 Si; Cl to 1 Mo (×2); Cl to 1 Mo and 1 Si"}}, "at_the_top": {"bonds_to_the_slab_Å": {"Mo1–Si(s)": [2.46, 2.46], "Mo1–Mo(s)": [2.54, 2.97, 3.04, 3.39, 3.46], "Cl2–Mo(s)": [2.62], "Cl3–Si(s)": [2.38], "Cl3–Mo(s)": [2.61], "Cl4–Mo(s)": [2.64]}, "own_bonds_Å": {"Mo1–Cl2": 2.41, "Mo1–Cl4": 2.41}, "bader_charge_e": -1.1, "bader_charges_e": {"Mo1": 0.62, "Cl2": -0.56, "Cl3": -0.6, "Cl4": -0.56}, "work_function_eV": {"clean": 4.7, "with_it": 5.12}, "d_band_centre_of_the_bonded_atoms_when_clean_eV": -0.34, "largest_move_of_a_slab_atom_Å": 0.21, "wavenumbers_cm-1": "23 79 83 89 95 145 155 167 189 212 269 292", "structure_Å": "Mo1 0.00 0.00 0.91; Cl2 0.06 2.09 2.10; Cl3 -3.44 0.00 1.85; Cl4 0.08 -2.09 2.11; Mo(s) 0.02 -0.05 -1.63; Mo(s) 1.99 -1.49 -1.50; Mo(s) -1.96 1.37 -1.50; Mo(s) 0.39 2.61 -0.44; Mo(s) -0.38 -2.71 -0.41; Si(s) 2.18 0.70 0.02; Si(s) -2.15 -0.82 0.03; Mo(s) -4.45 0.09 -0.55"}}, "run_times": ["a search for a fragment's poses with the learned potential PET-MAD (76 atoms): 454 s on 16 vCPUs (AMD EPYC).", "a search for a step's saddles with the learned potential PET-MAD (76 atoms): 438 s on 16 vCPUs (AMD EPYC).", "rev-vdW-DF2 search for a saddle and its ends in our DFT code, with the learned potential PET-MAD choosing the steps, 2 runs (76 atoms): 264 to 1,338 s each on 16 vCPUs (AMD EPYC).", "rev-vdW-DF2 relaxation of a slab in our DFT code (72 atoms): 31 s on 16 vCPUs (AMD EPYC).", "rev-vdW-DF2 single point on a slab in our DFT code, with a search for lower electronic states, 3 runs (72 to 76 atoms): 19 to 411 s each on 16 vCPUs (AMD EPYC).", "r²SCAN+rVV10 single point on a slab in our DFT code, with a search for lower electronic states, 2 runs (72 to 76 atoms): 95 to 170 s each on 16 vCPUs (AMD EPYC).", "optB88-vdW single point on a slab in our DFT code, with a search for lower electronic states, 2 runs (72 to 76 atoms): 30 to 82 s each on 16 vCPUs (AMD EPYC).", "RPBE single point on a slab in our DFT code, with a search for lower electronic states, 2 runs (72 to 76 atoms): 39 to 60 s each on 16 vCPUs (AMD EPYC).", "searches for saddles and their ends with a learned potential, and not DFT (76 atoms): 24 s on one shared H100.", "rev-vdW-DF2 force constants of an adsorbate by finite differences in our DFT code (76 atoms): 412 s on 16 vCPUs (AMD EPYC)."]}